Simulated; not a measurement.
{"formula": "LaSn3", "space_group": "Pm-3m", "property": "relaxed structure and formation energy", "method": {"name": "r²SCAN", "program": "dft", "known_error": "On alloys and other crystals with few anions or none in our tests, it missed measured formation enthalpies by 0.05 eV per atom and volumes by 1.5% on average."}, "notes": ["A learned potential took the relaxation's first steps, and DFT finished it. No distortion of lower symmetry was looked for, except any that an order of spins or orbitals brings, so the crystal may be unstable against one.", "The values with spin–orbit coupling rest on a further run, with no atom moved. All the others leave it out.", "The hull is built from a list of measured and predicted phases of these elements, in the same method. Most of those were relaxed by a learned potential and then loosely by DFT, which in a few left the potential's cell as it was.", "The states at the Fermi level are averaged over about 0.1 eV.", "The formation energy is relative to double hcp La and grey Sn.", "Our list of phases has no other structure of this formula, so none was compared.", "r²SCAN puts grey tin, the reference for Sn, about 0.1 eV per atom too far below white tin, the metal (against the real difference in Mehl et al., arXiv:2010.07168). So a metal's formation energy can be about 0.1 eV too high for each Sn atom, as our fit to measured intermetallics also finds, with a wide scatter. That changes its energy above the hull only where elemental Sn is a competing phase."], "values": {"formation_energy_eV_per_atom": -0.558, "energy_above_hull_meV_per_atom": 3, "cohesive_energy_eV_per_atom": 3.99, "band_gap_eV": 0.0, "states_at_fermi_level_per_eV_per_atom": 0.71, "unenhanced_sommerfeld_coefficient_mJ_per_K2_per_mol_of_atoms": 1.66, "density_g_per_cm3": 7.43, "volume_Å3_per_atom": 27.66, "magnetic_order": "none", "formation_energy_with_spin_orbit_eV_per_atom": -0.559, "band_gap_with_spin_orbit_eV": 0.0, "states_at_fermi_level_with_spin_orbit_per_eV_per_atom": 0.71, "dimensions_of_bonding": 3, "is_polar": false, "nearest_neighbours_Å": {"La–Sn": 3.39}, "neighbours": {"La": "12 Sn at 3.39 Å [cuboctahedron]", "Sn": "4 La at 3.39 Å and 8 Sn at 3.39 Å [cuboctahedron]"}, "lowest_mixture_of_other_formulas": [{"formula": "La2Sn5", "space_group": "Cmmm", "share_of_atoms": 0.875, "formation_energy_eV_per_atom": -0.641, "structure_is_from": "the Materials Project"}, {"formula": "Sn", "share_of_atoms": 0.125}], "energy_above_that_mixture_meV_per_atom": 3}, "measured": ["Measured at an unlisted temperature: a = 4.772 Å (Wyckoff, The Structure of Crystals, supplement to the second edition, 1935; COD 5910073). Cells that old were often given in kX units, and so may be 0.2% too short. The relaxed volume is 1.8% larger.", "The measured enthalpy of formation is −0.629 ± 0.021 eV per atom, by direct calorimetry, taken here to be of the form with space group Pm-3m (quoted by Gambino et al., Pure and Applied Chemistry, 1995).", "The measured bulk modulus is 51.5 GPa, at room temperature, from the elastic constants (assessed by Ram et al., arXiv:1311.1361, 2013).", "The measured Debye temperature is 205 K (quoted by Ram et al., arXiv:1311.1361, 2013).", "The measured electron–phonon coupling is 0.8 (quoted by Bittar et al., arXiv:1107.2587, 2011).", "The measured superconducting critical temperature is about 6.4 K (quoted by Bittar et al., arXiv:1107.2587, 2011).", "The measured Sommerfeld coefficient is 11.7 mJ/K² per mole of formula units (quoted by Bittar et al., arXiv:1107.2587, 2011).", "The measured elastic constants are C₁₁ = 70.5 GPa, C₁₂ = 42 GPa and C₄₄ = 33.5 GPa, at room temperature, from the measured phonon dispersion (quoted by Ram et al., arXiv:1311.1361, 2013).", "A measured enthalpy of formation is usually for about 298 K, and from the elements in their standard states. It includes zero-point motion and the heat that the compound and its elements take up from 0 K, which a calculated formation energy leaves out.", "Measured: Sommerfeld coefficient 2.92 mJ/(K² mol of atoms).", "Measured: Sommerfeld coefficient 2.75 mJ/(K²·mol of atoms) (AuCu3 type).", "Measured: band gap 0 eV (a metal, no gap).", "Measured: formation enthalpy -242.8 kJ/mol (powder, direct calorimetry).", "Measured: formation enthalpy -243 kJ/mol (give or take 0.021, by direct calorimetry).", "Measured: formation enthalpy -253 kJ/mol (AuCu3 type, 298 K, calorimetry).", "Measured: volume 27.17 Å³/atom (diffraction).", "Measured: volume 27.34 Å³/atom (diffraction)."], "structure": {"cell": {"a": 4.801}, "sites": [["La", "1a", 0, 0, 0], ["Sn", "3c", 0, 0.5, 0.5]], "relaxed_in": "r²SCAN", "before_relaxation": {"source": "a measured one from the Crystallography Open Database", "space_group": "Pm-3m", "cell": {"a": 4.772}, "sites": [["La", "1a", 0, 0, 0], ["Sn", "3c", 0, 0.5, 0.5]]}}, "notes_on_the_results": {"notes": ["The relaxed crystal is itself among the listed phases, one from the Materials Project, and the Materials Project or the COD lists a sample in its space group.", "No lower state came from starting with parallel or opposed spins."]}, "run_times": {"relaxation_and_ground_state": ["r²SCAN single point, 8 runs: from 2 s (4 atoms, 500 k-points, light settings) to 34 s (8 atoms, 250 k-points, spin-polarised, light settings) on 4 vCPUs, summing to 1.8 min.", "r²SCAN relaxation, 2 runs (4 atoms, 4 steps): 15 s (500 k-points) and 78 s (2,048 k-points) on 4 vCPUs (Intel Xeon).", "r²SCAN single point with band energies (4 atoms, 500 k-points, bands at 85 k-points): 8 s on 4 vCPUs (Intel Xeon Platinum 8488C).", "r²SCAN single point with density of states (4 atoms, 1,372 k-points): 8 s on 4 vCPUs (Intel Xeon 6975P-C).", "r²SCAN+SOC single point with density of states (4 atoms, 1,372 k-points): 18 s on 16 vCPUs (Intel Xeon 6975P-C).", "Together these used 19 vCPU-minutes."]}}